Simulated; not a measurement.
{"formula": "BaCu(TeO3)2", "space_group": "C2/c", "property": "altermagnetism and spin splitting", "method": {"name": "r²SCAN+U (U = 3 eV on Cu)", "program": "dft", "known_error": "Its classing of a given order agreed with a second analysis for all 137 antiferromagnets in our tests, so it is as sure as the calculated order and structure."}, "notes": ["These values belong to the calculated collinear order, which may well not be the real one, and another order would have others.", "In the calculated order, spins are opposed in half of the Cu–Cu pairs at 4.95 Å and in all at 5.31 Å. The real crystal's pattern can be another.", "The values leave out spin–orbit coupling.", "The remaining notes are on the crystal's structure and ground state.", "In our tests on ten oxides and oxychlorides of divalent Cu, the gap in r²SCAN with a U missed measured ones by 0.4 eV on average, and was from 1.0 too narrow to 0.4 too wide.", "r²SCAN+U can choose the wrong magnetic order, or give one to a crystal that really has none."], "structure": {"cell": {"a": 8.363, "b": 5.309, "c": 16.108, "beta": 90.11}, "sites": [["Ba", "4e", 0, 0.037, 0.25], ["Cu", "4a", 0, 0, 0], ["Te", "8f", 0.1517, 0.4995, 0.415], ["O", "8f", 0.0494, 0.1876, 0.9012], ["O", "8f", 0.0337, 0.2967, 0.0711], ["O", "8f", 0.1883, 0.4379, 0.3041]], "relaxed_in": "r²SCAN+U (U = 3 eV on Cu)", "starting_structure": "a calculated one from the Open Quantum Materials Database"}, "values": {"is_altermagnet": false, "largest_spin_moment_within_a_sphere_μB": 0.68, "best_other_order_less_best_altermagnet_meV_per_magnetic_atom": -3.0}, "ground_state": {"method": "r²SCAN+U", "program": "dft", "energy_above_hull_meV_per_atom": 24, "magnetic_order": "antiferromagnetic"}, "notes_on_the_results": {"notes": ["It isn't an altermagnet, since a translation takes one spin's atoms to the other's, which makes the two spins' bands the same at every k-point. Of the orders that were searched, the best altermagnet lies 3 meV per Cu higher. That compares the best order of each sort on the structure and k-points of the search's rougher runs, and so leaves out what each gains by relaxing."]}}